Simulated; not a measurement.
{"formula": "Rb2NaWF6", "space_group": "Fm-3m", "property": "a calculation that gave no result", "of": {"calculation": "magnetocrystalline anisotropy", "settings": {"functional": "r2SCAN", "self-consistent": false}}, "method": {"name": "magnetocrystalline anisotropy, for the crystal as relaxed in r²SCAN+U (U = 3 eV on W)", "program": "dft"}, "notes": ["The remaining notes are on the crystal's structure and ground state.", "The gap in r²SCAN+U may be too narrow, but a U on Mo or W can also open a gap in a crystal that is really a metal.", "The magnetic orders were compared without spin–orbit coupling, which is strong on W, and can change which is lowest.", "r²SCAN+U can choose the wrong magnetic order, or give one to a crystal that really has none."], "caution": "The crystal's structure or ground state is in some doubt; see the notes after the results.", "structure": {"cell": {"a": 8.632}, "sites": [["Rb", "8c", 0.25, 0.25, 0.25], ["Na", "4a", 0, 0, 0], ["W", "4b", 0.5, 0.5, 0.5], ["F", "24e", 0.2598, 0, 0]], "relaxed_in": "r²SCAN+U (U = 3 eV on W)", "starting_structure": "a calculated one from the Alexandria database"}, "ground_state": {"method": "r²SCAN+U", "program": "dft", "energy_above_hull_meV_per_atom": 0, "magnetic_order": "ferromagnetic", "kind_of_order_is_decided_in_this_method": false}, "notes_on_the_results": {"notes": ["It gave no orbital moments. In r²SCAN the spin moments within atomic spheres are W 1.47, F 0.05 μB. This calculation leaves out the U, so its moments and gap differ from the ground state's. The net spin moment gives μ₀M = 0.22 T. Without spin–orbit coupling, and on a rough k-mesh, the gap is about 2.2 eV. The crystal and its order are cubic, so to second order in the coupling no direction is favoured. The fourth-order constant that is left isn't calculated. No orbital moments are given, since they come from second variation, which fails for this crystal. The finest k-mesh has 64 points, with a smearing of 0.05 eV.", "The remaining notes are on the crystal's structure and ground state.", "The lowest calculated mixture of competing phases rests on the fitted energy of W, with which that metal's compounds are usually off by 0.1 eV for each of its atoms, and seldom by over 0.3. Alloys and other metal-rich compounds of W are left out in r²SCAN+U, and one of them might lower the mixture.", "The magnetic order is undecided, since the lowest states are too close to rank with confidence.", "The gap depends on the order: in r²SCAN+U and on the same k-points, another state, with opposed spins and no net moment, has a gap that is 0.18 eV wider."]}, "run_times": {"this_calculation": ["r²SCAN single point with force-theorem magnetic anisotropy, stopped by an error (10 atoms, 4×4×4 k-mesh, spin-polarised): 11 s on 16 vCPUs (Intel Xeon).", "r²SCAN single point (10 atoms, 4×4×4 k-mesh, spin-polarised): 12 s on 4 vCPUs (Intel Xeon).", "Together these used 3.7 vCPU-minutes."]}}